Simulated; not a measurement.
{"formula": "Lu4Os7Ge6", "space_group": "Im-3m", "property": "Mössbauer parameters", "of": {"nucleus": "189Os"}, "method": {"name": "r²SCAN", "program": "dft", "known_error": "These runs use the DFT code's usual PAW data, as the ground state did."}, "notes": ["The parameters are for atoms at rest. Velocities are for the γ ray of 36.2 keV. The coupling is eQVzz, for the ground level's tabulated quadrupole moment Q of +860 mb (Stone, IAEA, INDC(NDS)-0833, 2021). A site's number counts its element's sites in the structure's order.", "The hyperfine field rests on the calculated magnetic order, leaves out its orbital and dipolar parts, which can be as large, and isn't given as a value. It has hardly been tested at this nucleus, and may be several times off.", "The isomer shift is against a source of ¹⁸⁹Ir, from the density at the nucleus by a straight line that is fitted to the measured shifts of 5 sites. So few sites, none of them in an alloy, make the known error itself unsure, and three of them are complex ions, which we calculated in salts of our own choice. We haven't compared this nucleus's calculated couplings with measured ones.", "Spin–orbit coupling is left out, which can move the gradients at and beside Lu and Os. In our tests it moved some heavy elements' by next to nothing, and Bi's in Bi₂Se₃ by over half.", "The gradients are those of the magnetic state, whose order, uneven filling of the orbitals or slight distortion can give a site a gradient or an asymmetry that the structure's symmetry forbids."], "caution": "The crystal's structure or ground state is in some doubt; see the notes after the results.", "values": {"sites": {"Os1": {"isomer_shift_mm_per_s": 0.75, "quadrupole_coupling_mm_per_s": 0, "contact_hyperfine_field_T": null}, "Os2": {"isomer_shift_mm_per_s": -0.04, "quadrupole_coupling_mm_per_s": 0.38, "Vzz_1e21_V_per_m2": 0.54, "asymmetry": 0, "Vzz_axis": "along ⟨100⟩", "contact_hyperfine_field_T": null}}, "mean_isomer_shift_mm_per_s": 0.07}, "structure": {"cell": {"a": 8.252}, "sites": [["Lu", "8c", 0.25, 0.25, 0.25], ["Os", "2a", 0, 0, 0], ["Os", "12d", 0.25, 0, 0.5], ["Ge", "12e", 0.3096, 0, 0]], "relaxed_in": "r²SCAN", "starting_structure": "a calculated one from the Materials Project"}, "ground_state": {"method": "r²SCAN", "program": "dft", "energy_above_hull_meV_per_atom": 16, "magnetic_order": "ferromagnetic", "kind_of_order_is_decided_in_this_method": false}, "notes_on_the_results": {"notes": ["At Os1 the calculation gives a contact hyperfine field of +0.9 T, counted as positive along the crystal's net spin moment.", "At Os2 the calculation gives a contact hyperfine field of +3.6 T, counted as positive along the crystal's net spin moment.", "By Löwdin's projections in the DFT code, Os1's d orbitals hold 7.21 electrons; Os2's d orbitals hold 7.06 electrons, and dxy + dx²−y² − (dxz + dyz)/2 − dz² is +0.26, with z along the axis of Vzz. These counts move charge from anions to cations, so they compare only between sites with like neighbours, and to about 0.03 electron. A positive imbalance makes Vzz more positive, but uneven p orbitals, which aren't counted, often outweigh it.", "The remaining notes are on the crystal's structure and ground state.", "The magnetic order is undecided, since the lowest states are too close to rank with confidence. DFT often gives a metal weak moments that the real one lacks, so this one's may not be real.", "The moments vanish in a run with spin–orbit coupling, so the magnetic order that is given may exist only without it."]}, "run_times": {"this_property": ["r²SCAN single point with electric field gradients (17 atoms, 9×9×9 k-mesh, spin-polarised): 2.8 min on 4 vCPUs (Intel Xeon).", "r²SCAN single point with electric field gradients on a coarser k-mesh as a check (17 atoms, 7×7×7 k-mesh, spin-polarised): 2.6 min on 4 vCPUs (Intel Xeon).", "r²SCAN single point (17 atoms, 7×7×7 k-mesh, spin-polarised): 46 s on 16 vCPUs (AMD EPYC).", "Together these used 34 vCPU-minutes."]}}